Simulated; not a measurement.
{"title": "Si₂H₆(g) → Si₂H₅* + H*, at neighbouring atoms of two dimers in one row (bare Ge and bare Sn) on Ge(001)-2×1", "sort": "dissociative adsorption", "process": "epitaxy on Ge from the vapour, or its doping, pretreatment or contamination", "equation": "Si₂H₆(g) → Si₂H₅* + H*", "surface": "Ge(001)-2×1: rows of dimers, eight to a cell. It is clean. The site is neighbouring atoms of two dimers in one row (Ge and Sn), which are bare. In the equation, * marks a group on the surface.", "molecules": ["disilane"], "series": [{"series": "dissociative adsorption, as the site's atoms change (reaction: Si₂H₆(g) → Si₂H₅* + H*; crystal: Ge; face: (001)-2×1; cover of the other sites: none; site: neighbouring atoms of two dimers in one row)", "what_changes": "the site's atoms", "here": "at neighbouring atoms of two dimers in one row (bare Ge and bare Sn)"}, {"series": "dissociative adsorption, as the reaction changes (crystal: Ge; face: (001)-2×1; cover of the other sites: none; at neighbouring atoms of two dimers in one row (bare Ge and bare Sn))", "what_changes": "the reaction", "here": "Si₂H₆(g) → Si₂H₅* + H*"}, {"series": "dissociative adsorption, as the site changes (reaction: Si₂H₆(g) → Si₂H₅* + H*; crystal: Ge; face: (001)-2×1; cover of the other sites: none; site's atoms: Ge and Sn)", "what_changes": "the site", "here": "at neighbouring atoms of two dimers in one row (bare Ge and bare Sn)"}], "method": {"slab": "The slab has 7 atomic layers, and was built at the bulk's r²SCAN+rVV10 lattice constants. Its lowest two layers are held, as is the underside's ending of H. The top's reconstruction and cover were chosen, and weren't tested against others. For this record DFT relaxed all but the 64 held atoms of the slab's 144 (SnGe₁₁₁H₃₂), in a periodic cell of 16.00 by 16.00 Å at 90° (2.56 nm²) that is 27.5 Å high.", "dft": "Plane-wave PAW DFT in our DFT code, with a cutoff of 510 eV (around which the plane waves fade out), the single k-point (0.25, 0.25), Gaussian smearing of 0.02 eV and a dipole correction. Each gas is one molecule in a box, at the same cutoff. Structures were converged on r²SCAN+rVV10's own forces, to 0.03 eV/Å unless a doubt says otherwise, by our optimiser, in which a learned potential only chooses the next point. Each energy is then a single point with a search for lower electronic states, magnetic ones included. The values in HSE06-D3(BJ), rev-vdW-DF2 and RPBE are such single points on r²SCAN+rVV10's structures, and not those methods' own minima or saddles. RPBE has no dispersion term, so can put a state that dispersion binds, as it does a large adsorbed molecule, far too high.", "search": "Paths were searched with the potential PET-MAD (PET-MAD-S 1.6, learned from r²SCAN without spin), with D3(BJ) added. From 2 choices of reacting atoms it relaxed 112 poses with the bonds half made, tried to climb from 17 of them to saddles, and drove the bonds from 10 other starts, and found 7 paths, repeats included. The choices were of these sorts: Si₂H₅ goes to the Ge atom and H to the Sn atom; Si₂H₅ goes to the Sn atom and H to the Ge atom. 6 of the lowest paths were then tried in DFT. The record gives one that runs downhill from the gas if there is one, and otherwise the lowest, preferring those without side reactions. Each saddle has a negative curvature in DFT, and was followed down on both sides. A lower path, or another reaction altogether, may exist. Any barrier between the gas and the path's start wasn't searched for in DFT.", "zero_point_terms": "They are harmonic, from the vibrations of 15 atoms at and around the reacting bonds, with all the others held. Each is for r²SCAN+rVV10's own states, and needn't suit a method whose value is between others.", "warnings": "The optimiser's points go through the program's interface for dynamics, which can warn of a trajectory's energy whenever the search jumps to an unrelated structure. A real change of electronic state at a given structure shows against its single point, and is then listed as a doubt."}, "known_errors": ["This sort of step missed our check against measurements. Against 3 measured activation energies of hydrides' and HCl's sticking on Si(001) and Ge(001), with zero-point terms added and the lowest of our mechanisms for each, r²SCAN+rVV10 was off by 0.33 eV on average (98% of their mean size), and too low in each. On the same structures the error was 0.26 eV (77%) in HSE06-D3(BJ), 0.21 eV (62%) in rev-vdW-DF2, 0.19 eV (57%) in RPBE. An apparent activation energy of sticking is only a rough measure of the saddle's energy from the gas.", "In 94 random steps of this kind, a second search with two to four times the tries found a path more than 0.1 eV lower, or one with no barrier, in 6, where barriers averaged 1.0 eV. Six slower ones hadn't ended, and neither search can find a mechanism that wasn't among its routes.", "On our structures, mostly of non-metals, VASP's single points repeated 133 of r²SCAN+rVV10's barriers to 0.008 eV on average (1% of their mean size), and 159 reaction energies to 0.012 eV (1%). A finer k-mesh moved such values by under 0.01 eV on average (under 1%), and by 0.17 eV at most.", "Energies are electronic ones, extrapolated to no smearing, with no zero-point, thermal or entropy terms and no spin–orbit coupling. They hold for this slab and coverage, and the slab's size wasn't varied for this case."], "doubts": ["Some of these results are doubtful; see the notes after them."], "reacting_bonds": {"site_and_mechanism": "Si₂H₅ goes to the Sn atom and H to the Ge atom", "bonds_to_form": ["Si146–Sn15", "H147–Ge11"], "bonds_to_break": ["Si146–H147"]}, "outcome": "One saddle was found on the path.", "values": [{"quantity": "barrier", "definition": "The energy of the saddle less that of the adsorbed complex. The path itself starts 0.15 eV above the latter, and no barrier between those two was calculated.", "eV": {"r²SCAN+rVV10": 0.63, "HSE06-D3(BJ)": 0.85, "rev-vdW-DF2": 0.73, "RPBE": 0.55}, "agreement": "The slab's 3 methods with dispersion span 0.22 eV, or 35% of r²SCAN+rVV10's value.", "zero_point_term_to_add_eV": {"r²SCAN+rVV10": -0.09}}, {"quantity": "saddle's energy from the gas", "definition": "The energy of the saddle less that of the reactants apart. It's negative where the saddle lies below the gas's level.", "eV": {"r²SCAN+rVV10": 0.1, "HSE06-D3(BJ)": 0.1, "rev-vdW-DF2": 0.3, "RPBE": 0.96}, "agreement": "The slab's 3 methods with dispersion agree on the sign, and span 0.20 eV. RPBE, without dispersion, has the same sign as r²SCAN+rVV10.", "zero_point_term_to_add_eV": {"r²SCAN+rVV10": -0.06}}, {"quantity": "reverse barrier", "definition": "The energy of the saddle less that of the path's end.", "eV": {"r²SCAN+rVV10": 1.22, "HSE06-D3(BJ)": 1.34, "rev-vdW-DF2": 1.06, "RPBE": 1.17}, "agreement": "The slab's 3 methods with dispersion span 0.28 eV, or 23% of r²SCAN+rVV10's value.", "zero_point_term_to_add_eV": {"r²SCAN+rVV10": -0.06}}, {"quantity": "largest rise", "definition": "Each method's own largest rise from one state to a later one, between the reactants and the products, among the states that it calculated. In r²SCAN+rVV10 it's from the adsorbed complex to the saddle.", "eV": {"r²SCAN+rVV10": 0.63, "HSE06-D3(BJ)": 0.85, "rev-vdW-DF2": 0.73, "RPBE": 0.96}, "agreement": "The slab's 3 methods with dispersion span 0.22 eV, or 35% of r²SCAN+rVV10's value.", "zero_point_term_to_add_eV": {"r²SCAN+rVV10": -0.09}}, {"quantity": "adsorption energy", "definition": "The energy of the adsorbed complex less that of the reactants apart. It's negative where the gas binds, before it reacts. Only places near the reacting sites were searched.", "eV": {"r²SCAN+rVV10": -0.53, "HSE06-D3(BJ)": -0.76, "rev-vdW-DF2": -0.43, "RPBE": 0.41}, "agreement": "The slab's 3 methods with dispersion agree on the sign, and span 0.33 eV, or 62% of r²SCAN+rVV10's value. RPBE, without dispersion, has the opposite sign to r²SCAN+rVV10.", "zero_point_term_to_add_eV": {"r²SCAN+rVV10": 0.02}}, {"quantity": "reaction energy", "definition": "The energy of the path's end less that of the reactants apart. It's negative where the step releases energy. The product is the minimum in which this path ends, and may not be the lowest.", "eV": {"r²SCAN+rVV10": -1.13, "HSE06-D3(BJ)": -1.24, "rev-vdW-DF2": -0.77, "RPBE": -0.21}, "agreement": "The slab's 3 methods with dispersion agree on the sign, and span 0.47 eV, or 42% of r²SCAN+rVV10's value. RPBE, without dispersion, has the same sign as r²SCAN+rVV10.", "zero_point_term_to_add_eV": {"r²SCAN+rVV10": 0.0}}, {"quantity": "reaction energy to the lowest product found", "definition": "The same equation's energy, to the lowest product of a separate search over sites and conformers, which a learned potential proposed and DFT relaxed. No path to that product was calculated. This case's series take this value. Its route or site, before it relaxed: Si₂H₅ goes to the Sn atom and H to the Ge atom. In it Ge11 is bonded to H147, Ge27, Ge23 and Ge12; Sn15 is bonded to Si146, Ge31, Ge27 and Ge16; Si146 is bonded to H148, H149, Si145 and Sn15; H147 is bonded to Ge11.", "eV": {"r²SCAN+rVV10": -1.22, "HSE06-D3(BJ)": -1.35, "rev-vdW-DF2": -0.89, "RPBE": -0.23}, "agreement": "The slab's 3 methods with dispersion agree on the sign, and span 0.46 eV, or 38% of r²SCAN+rVV10's value. RPBE, without dispersion, has the same sign as r²SCAN+rVV10."}], "rate_constants": {"about": "log₁₀ of rates in s⁻¹ over one saddle at one site, by harmonic transition-state theory. Each takes its method's energies, and r²SCAN+rVV10's quantum vibrations of the atoms that the zero-point terms cover, with those under 50 cm⁻¹ raised to that. The spread is that of the methods with dispersion. It isn't the whole error, since tunnelling, other paths, anharmonic motion and the other atoms' entropy are left out. None is given where a barrier is too low for the theory, or from a molecule that the method binds by under 3kT. They haven't been checked against measurements, and aren't rates of growth or etching.", "tables": [{"of": "From the gas over the saddle. It's for a free site and an ideal gas at 1 Torr, and holds while adsorbed molecules mostly desorb again. None is given where they would mostly fill the site.", "rates": [{"celsius": 300, "log10_per_second": {"r²SCAN+rVV10": 0.3, "HSE06-D3(BJ)": 0.3, "rev-vdW-DF2": -1.4, "RPBE": -7.3}, "spread_in_decades": 1.7}, {"celsius": 400, "log10_per_second": {"r²SCAN+rVV10": 0.5, "HSE06-D3(BJ)": 0.5, "rev-vdW-DF2": -1.0, "RPBE": -6.0}, "spread_in_decades": 1.5}, {"celsius": 500, "log10_per_second": {"r²SCAN+rVV10": 0.6, "HSE06-D3(BJ)": 0.6, "rev-vdW-DF2": -0.7, "RPBE": -5.0}, "spread_in_decades": 1.3}]}, {"of": "From the adsorbed complex over the saddle. The molecule can desorb instead, so this doesn't rank gases by how readily they react.", "rates": [{"celsius": 300, "log10_per_second": {"r²SCAN+rVV10": 7.0, "HSE06-D3(BJ)": 5.0, "rev-vdW-DF2": 6.2, "RPBE": null}, "spread_in_decades": 2.0}, {"celsius": 400, "log10_per_second": {"r²SCAN+rVV10": 7.7, "HSE06-D3(BJ)": 6.1, "rev-vdW-DF2": 7.0, "RPBE": null}, "spread_in_decades": 1.6}, {"celsius": 500, "log10_per_second": {"r²SCAN+rVV10": 8.3, "HSE06-D3(BJ)": 6.8, "rev-vdW-DF2": 7.6, "RPBE": null}, "spread_in_decades": 1.5}]}, {"of": "Backwards from the path's end over the saddle.", "rates": [{"celsius": 300, "log10_per_second": {"r²SCAN+rVV10": 2.0, "HSE06-D3(BJ)": 1.0, "rev-vdW-DF2": 3.4, "RPBE": 2.4}, "spread_in_decades": 2.4}, {"celsius": 400, "log10_per_second": {"r²SCAN+rVV10": 3.5, "HSE06-D3(BJ)": 2.7, "rev-vdW-DF2": 4.7, "RPBE": 3.9}, "spread_in_decades": 2.0}, {"celsius": 500, "log10_per_second": {"r²SCAN+rVV10": 4.6, "HSE06-D3(BJ)": 3.9, "rev-vdW-DF2": 5.7, "RPBE": 5.0}, "spread_in_decades": 1.8}]}]}, "states": {"about": "All of these are r²SCAN+rVV10's, unless a key names another method. An atom's number is its place in the cell, and a bonded neighbour is any atom within about 1.3 times the sum of the covalent radii, which at a saddle can be a mere contact. Energies count from the surface before the step, with any arriving gas far away. An imaginary wavenumber is from DFT's curvature along a direction that the optimiser's model gave, so its size is a lower limit. Stiff vibrations are the harmonic ones above 1300 cm⁻¹, of the atoms around the reacting bonds alone. Bader's charges are left out where their basins were doubtful, and on a slab with covalent bonds between like atoms, where their signs can mislead. Löwdin's are on another scale, and are too positive by the electrons that their orbitals miss, as their mean shows. A slab's gap and edges are those of the whole thin slab at its k-points, surface states and underside included, so they aren't the material's own. Those points omit Γ, so they can overstate even the slab's gap, and serve only to compare states. Where a molecule has no bound empty level, its LUMO is a state of its box. The dipole is the whole cell's, and is positive where its positive end is on top.", "in_order": [{"state": "the surface before the step", "is": "a minimum", "bonded_neighbours_Å": {"Ge11": "Ge23 2.43, Ge27 2.43, Ge12 2.53", "Sn15": "Ge31 2.72, Ge27 2.72, Ge16 2.75"}, "loewdin_charges_e": {"Ge11": 0.2, "Sn15": 0.09, "mean of all atoms": 0.03}, "gap_eV": {"r²SCAN+rVV10": 0.73, "HSE06-D3(BJ)": 1.08}, "band_edges_from_the_vacuum_eV": {"r²SCAN+rVV10": {"highest_filled": -5.12, "lowest_empty": -4.38}, "HSE06-D3(BJ)": {"highest_filled": -5.21, "lowest_empty": -4.13}}, "dipole_e_Å": -0.07}, {"state": "the arriving gas", "is": "a molecule of Si₂H₆", "lengths_Å": {"Si146–H147": 1.48}, "stiff_vibrations_per_cm": [2209, 2214, 2215, 2216, 2224, 2225], "bonded_neighbours_Å": {"Si146": "H149 1.48, H148 1.48, H147 1.48, Si145 2.34", "H147": "Si146 1.48"}, "loewdin_charges_e": {"Si146": 0.4, "H147": -0.07, "mean of all atoms": 0.05}, "homo_lumo_gap_eV": {"r²SCAN+rVV10": 7.19, "HSE06-D3(BJ)": 7.45}}, {"state": "the adsorbed complex", "is": "a minimum off the path, the lowest that was found with the gas whole, which may lie at another site", "energy_eV": -0.53, "lengths_Å": {"Si146–H147": 1.56, "H147–Ge11": 1.95, "Si146–Ge11": 3.06}, "stiff_vibrations_per_cm": [1735, 2205, 2216, 2223, 2229, 2246], "bonded_neighbours_Å": {"Ge11": "H147 1.95, Ge23 2.46, Ge27 2.46, Ge12 2.58", "Si146": "H148 1.48, H149 1.48, H147 1.56, Si145 2.34", "H147": "Si146 1.56, Ge11 1.95"}, "loewdin_charges_e": {"Ge11": 0.19, "Si146": 0.44, "H147": -0.07, "mean of all atoms": 0.03}, "gap_eV": {"r²SCAN+rVV10": 0.73, "HSE06-D3(BJ)": 1.08}, "dipole_e_Å": 0.14}, {"state": "the path's start", "is": "a minimum", "energy_eV": -0.38, "lengths_Å": {"Si146–Sn15": 3.93, "H147–Ge11": 2.54, "Si146–H147": 1.5}}, {"state": "the saddle", "is": "a saddle", "energy_eV": 0.1, "lengths_Å": {"Si146–Sn15": 2.9, "H147–Ge11": 1.75, "Si146–H147": 1.84}, "angles_deg": {"H147–Si146–Sn15": 76, "Si146–H147–Ge11": 145}, "imaginary_wavenumber_per_cm": 373, "stiff_vibrations_per_cm": [1763, 2150, 2176, 2181, 2201], "bonded_neighbours_Å": {"Ge11": "H147 1.75, Ge27 2.42, Ge23 2.50, Ge12 2.58", "Sn15": "Ge27 2.60, Ge31 2.69, Ge16 2.70, Si146 2.90", "Si146": "H149 1.49, H148 1.49, H147 1.84, Si145 2.35, Sn15 2.90", "H147": "Ge11 1.75, Si146 1.84"}, "loewdin_charges_e": {"Ge11": 0.11, "Sn15": 0.15, "Si146": 0.3, "H147": -0.07, "mean of all atoms": 0.03}, "gap_eV": {"r²SCAN+rVV10": 0.77, "HSE06-D3(BJ)": 1.12}, "dipole_e_Å": 0.07, "other_bonds_since_the_reactants": "Ge16–H151 formed"}, {"state": "the path's end", "is": "a minimum", "energy_eV": -1.13, "lengths_Å": {"Si146–Sn15": 2.58, "H147–Ge11": 1.55, "Si146–H147": 4.21}, "stiff_vibrations_per_cm": [1844, 2015, 2199, 2210, 2214, 2227], "bonded_neighbours_Å": {"Ge11": "H147 1.55, Ge27 2.44, Ge23 2.45, Ge12 2.58", "Sn15": "Si146 2.58, Ge31 2.62, Ge27 2.62, Ge16 2.69", "Si146": "H148 1.49, H149 1.49, Si145 2.34, Sn15 2.58", "H147": "Ge11 1.55"}, "loewdin_charges_e": {"Ge11": 0.06, "Sn15": 0.21, "Si146": 0.22, "H147": -0.03, "mean of all atoms": 0.03}, "gap_eV": {"r²SCAN+rVV10": 0.76, "HSE06-D3(BJ)": 1.11}, "dipole_e_Å": 0.19}]}, "structures": {"about": "Positions in Å of the reacting groups and the atoms that hold them, with the vacuum along +z. The slab is periodic in its plane, so two bonded atoms may be printed a cell apart. The minima and saddles are r²SCAN+rVV10's.", "the path's start": "Ge11 8.99 7.99 14.92; Ge12 11.41 8.02 15.69; Sn15 8.53 12.01 15.96; Ge16 11.11 11.98 15.01; Ge23 8.09 5.87 14.15; Ge27 8.07 10.09 14.11; Ge31 8.06 13.94 14.12; Si145 11.21 10.60 18.44; Si146 9.36 9.15 18.51; H147 8.62 9.04 17.21; H148 9.80 7.78 18.89; H149 8.39 9.64 19.53; H150 12.34 10.00 19.19; H151 11.70 10.91 17.05; H152 10.85 11.90 19.06", "the saddle": "Ge11 8.91 8.09 15.22; Ge12 11.43 8.06 15.74; Sn15 8.61 11.81 15.58; Ge16 11.24 11.96 14.99; Ge23 8.10 5.94 14.24; Ge27 8.09 9.93 13.86; Ge31 8.04 14.02 14.15; Si145 10.96 11.57 18.13; Si146 9.07 10.18 17.93; H147 8.48 8.98 16.66; H148 9.52 8.92 18.57; H149 8.02 10.74 18.82; H150 12.00 11.28 19.15; H151 11.79 11.53 16.81; H152 10.53 12.99 18.20", "the path's end": "Ge11 8.82 7.94 15.38; Ge12 11.37 8.01 15.80; Sn15 8.67 12.00 15.46; Ge16 11.31 11.99 14.95; Ge23 8.13 5.94 14.14; Ge27 8.07 9.86 14.07; Ge31 8.05 14.11 14.04; Si145 11.15 12.18 18.30; Si146 8.84 11.93 18.04; H147 8.10 7.99 16.74; H148 8.37 10.62 18.57; H149 8.12 13.03 18.73; H150 11.82 11.35 19.33; H151 11.78 11.76 16.96; H152 11.51 13.61 18.45"}, "notes_on_the_results": {"doubts": ["The program warned of the lowest product in HSE06-D3(BJ) (dispersion reference change)."]}, "run_times": ["relaxations with the learned potential PET-MAD and D3(BJ) (144 atoms): 47 s on 8 vCPUs (AMD EPYC).", "r²SCAN+rVV10 relaxation in our DFT code, with the learned potential PET-MAD choosing the steps, 11 runs (144 to 154 atoms): 130 to 1,235 s each on 16 vCPUs (AMD EPYC, Intel Xeon).", "r²SCAN+rVV10 single point in our DFT code, with a search for lower electronic states, 13 runs (144 to 152 atoms): 282 to 1,174 s each on 16 vCPUs (AMD EPYC, AMD EPYC 9755, Intel Xeon).", "search for the step's paths with the learned potential PET-MAD and D3(BJ) (152 atoms): 5,483 s on 16 vCPUs (AMD EPYC).", "r²SCAN+rVV10 relaxation of a molecule in our DFT code, with the learned potential PET-MAD choosing the steps (8 atoms): 16 s on 8 vCPUs (AMD EPYC).", "r²SCAN+rVV10 single point of a molecule in our DFT code, with a search for lower electronic states (8 atoms): 25 s on 8 vCPUs (AMD EPYC).", "r²SCAN+rVV10 search for saddles and their ends in our DFT code, with the learned potential PET-MAD choosing the steps (152 atoms): 4,416 s on 16 vCPUs (Intel Xeon).", "search for the lowest product with the learned potential PET-MAD and D3(BJ) (152 atoms): 366 s on 16 vCPUs (Intel Xeon).", "rev-vdW-DF2 single point in our DFT code, with a search for lower electronic states, 2 runs (144 to 152 atoms): 280 to 426 s each on 16 vCPUs (AMD EPYC, AMD EPYC 9755).", "RPBE single point in our DFT code, with a search for lower electronic states, 2 runs (144 to 152 atoms): 247 to 378 s each on 16 vCPUs (AMD EPYC, AMD EPYC 9755).", "HSE06-D3(BJ) single point in our DFT code, with a search for lower electronic states (152 atoms): 52 s on one H100.", "rev-vdW-DF2 single point of a molecule in our DFT code, with a search for lower electronic states (8 atoms): 11 s on 8 vCPUs (AMD EPYC).", "RPBE single point of a molecule in our DFT code, with a search for lower electronic states (8 atoms): 6 s on 8 vCPUs (AMD EPYC).", "HSE06-D3(BJ) single point of a molecule in our DFT code, with a search for lower electronic states (8 atoms): 13 s on 8 vCPUs (AMD EPYC).", "HSE06-D3(BJ) single point in our DFT code, with a search for lower electronic states (144 atoms): 33 s on one H200.", "rev-vdW-DF2 single points on 3 structures in our DFT code, with a search for lower electronic states (152 atoms): 723 s on 16 vCPUs (Intel Xeon).", "RPBE single points on 3 structures in our DFT code, with a search for lower electronic states (152 atoms): 562 s on 16 vCPUs (AMD EPYC).", "HSE06-D3(BJ) single points on 3 structures in our DFT code, with a search for lower electronic states (152 atoms): 105 s on one H200.", "r²SCAN+rVV10 force constants by finite differences in our DFT code, 4 runs (144 to 152 atoms): 1,363 to 5,104 s each on 16 vCPUs (AMD EPYC).", "r²SCAN+rVV10 force constants by finite differences in our DFT code (8 atoms): 80 s on 8 vCPUs (AMD EPYC)."]}